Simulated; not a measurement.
{"formula": "Mg2GeO4", "space_group": "Fd-3m", "property": "thermal expansion", "method": {"name": "the quasi-harmonic approximation to first order (Grüneisen's relation), by finite displacements in r²SCAN", "program": "The DFT code for the forces and stresses, with our own scripts for the phonons and their sums", "known_error": "In our test of r²SCAN on 31 insulators without moments, mostly simple and all bonded in three dimensions, the mean coefficient near 300 K was typically 9% from the measured one, and nine in ten were within 20%."}, "notes": ["The phonons are frozen waves at one special wavevector, in a supercell of 28 atoms, with the crystal pulled and pushed by up to 0.8%.", "The modes and the stiffness are kept as at 0 K, so above 300 K a real crystal's coefficient usually rises further than these do.", "The full quasi-harmonic approximation, which lets the crystal soften as it swells and here, as a simplification, takes each frequency as a straight line in the strain, tends to overshoot in insulators.", "In our test, a finer set of wavevectors typically moved the Grüneisen parameter of a group of modes by under 0.1, but by up to 0.4, and its mean frequency by up to 6%.", "The listed modes are at the volume of 0 K, and their Grüneisen parameters are for pressure from all sides. A single mode's is less sure than a group's, above all at a low frequency.", "Left out are defects, melting and other changes of phase, and any anharmonicity beyond the modes' shift with strain.", "A mean coefficient is over the directions, and at one temperature unless a range is named. The bulk moduli are Reuss's bound. Those at 0 and 300 K are the static lattice's at those temperatures' volumes, so they have only the softening that comes from swelling. The modes are grouped by frequency, and their Grüneisen parameters are weighted by heat capacity. Those, the thermal pressures and any compliances are at the volume of 0 K with zero-point motion, and the mean coefficient is the thermal pressure over three times the modulus there.", "The remaining notes are on the crystal's structure and ground state.", "The measured crystal that matches it was made under high pressure, and may be only metastable at normal pressure.", "The gap in r²SCAN is typically 20 to 30% too narrow, by our tests."], "caution": "The crystal's structure or ground state is in some doubt; see the notes after the results.", "values": {"mean_linear_expansion_at_300_K_1e-6_per_K": 6.8, "mean_linear_expansion_by_temperature_1e-6_per_K": {"100 K": 1.4, "200 K": 4.7, "300 K": 6.8, "400 K": 7.9, "500 K": 8.5, "700 K": 9.1, "1000 K": 9.5, "1300 K": 9.6}, "mean_linear_expansion_from_300_to_1000_K_1e-6_per_K": 8.8, "fully_quasi_harmonic_expansion_at_300_K_1e-6_per_K": 6.9, "mean_gruneisen_parameter_at_300_K": 1.2, "mean_frequency_by_third_of_the_modes_cm-1": {"lowest": 245, "middle": 405, "highest": 622}, "gruneisen_parameter_by_third_of_the_modes": {"lowest": 0.9, "middle": 1.4, "highest": 1.3}, "part_of_mean_expansion_by_third_of_the_modes_1e-6_per_K": {"lowest": 2.2, "middle": 2.8, "highest": 1.8}, "thermal_pressure_at_300_K_MPa_per_K": 3.5, "zero_point_swelling_percent_of_volume": 0.94, "volume_at_300_K_Å3_per_atom": 10.14, "density_at_300_K_g_per_cm3": 4.33, "static_bulk_modulus_GPa": 177, "bulk_modulus_at_0_K_GPa": 172, "bulk_modulus_at_300_K_GPa": 170, "heat_capacity_at_constant_pressure_at_300_K_J_per_K_mol_atoms": 17.8, "specific_heat_at_300_K_J_per_g_K": 0.674, "calculated_wavevectors": [{"at": "X", "modes_as_cm-1_and_gruneisen_parameter": [[167, 0.3], [167, 0.3], [189, 0.95], [189, 0.95], [214, 0.9], [214, 0.9], [222, 0.74], [222, 0.74], [289, 1.59], [289, 1.59], [303, 0.76], [303, 0.76], [330, 1.46], [330, 1.46], [337, 1.21], [337, 1.21], [342, 1.37], [342, 1.37], [413, 1.65], [413, 1.65], [420, 1.6], [420, 1.6], [420, 1.29], [420, 1.29], [435, 1.82], [435, 1.82], [467, 0.97], [467, 0.97], [473, 1.44], [473, 1.44], [526, 1.41], [526, 1.41], [533, 0.93], [533, 0.93], [651, 1.63], [651, 1.63], [663, 1.52], [663, 1.52], [737, 1.29], [737, 1.29], [772, 1.19], [772, 1.19]]}]}, "measured": ["Measured: bulk modulus 179 GPa (spinel, single crystal, 298 K, adiabatic).", "Measured: density 4.389 g/cm³ (spinel, single crystal, 298 K).", "Measured: density 4.38 g/cm³ (spinel).", "Measured: volume 10.01 Å³/atom (diffraction)."], "structure": {"origin_choice": 2, "cell": {"a": 8.248}, "sites": [["Mg", "16c", 0, 0, 0], ["Ge", "8b", 0.375, 0.375, 0.375], ["O", "32e", 0.2502, 0.2502, 0.2502]], "relaxed_in": "r²SCAN", "starting_structure": "a measured one from the Crystallography Open Database"}, "ground_state": {"method": "r²SCAN", "program": "dft", "energy_above_hull_meV_per_atom": 0, "magnetic_order": "none"}, "notes_on_the_results": {"notes": ["The wavevectors were chosen by the learned potentials PET-OMAD and PET-MAD, which give 7.6 and 7.3 × 10⁻⁶/K for the mean coefficient, on structures that the potentials relaxed and DFT didn't. In our tests such a set typically missed a denser one's mean coefficient by 1%, and one time in ten by 4%.", "No mode at these wavevectors has a negative Grüneisen parameter.", "In DFT the crystal has no imaginary mode at the wavevectors that were calculated for these numbers, near the volume that zero-point motion gives it. It is stable throughout the zone in the learned potentials PET-OMAD, PET-MAD and PET-OMat, on structures that the potentials relaxed and DFT didn't.", "A separate calculation of its harmonic spectrum, by frozen waves, found no imaginary mode at its own wavevectors.", "The remaining notes are on the crystal's structure and ground state.", "Learned potentials relaxed some other structures of this formula and put them higher, and DFT didn't calculate them, so one may still be lower."]}, "run_times": {"this_property": ["The learned potential PET-OMAD, relaxation, and quasi-harmonic phonons in supercells (14-atom unit cell): 54 s on 4 vCPUs (Intel Xeon).", "The learned potential PET-MAD, relaxation, and quasi-harmonic phonons in supercells (14-atom unit cell): 97 s on 4 vCPUs (AMD EPYC).", "The learned potential PET-OMat, relaxation, and quasi-harmonic phonons in supercells (14-atom unit cell): 55 s on 4 vCPUs (Intel Xeon).", "r²SCAN single point, 16 runs: from 7 s (14 atoms, 6×6×6 k-mesh) to 33 s (28 atoms, 36 k-points) on 4 vCPUs (AMD EPYC), summing to 5.0 min.", "Together these used 34 vCPU-minutes."]}}